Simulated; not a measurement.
{"formula": "NaLaEuF6", "space_group": "P3", "property": "refractive index and optical absorption", "method": {"name": "r²SCAN by independent particles, moved to HSE06's gap, without excitons, local fields, phonons or spin–orbit coupling", "program": "dft", "known_error": "We have no test on magnets, and in our tests on 54 other crystals with direct gaps over 1.2 eV, it missed the refractive index measured below the gap by 3% on average."}, "notes": ["The onsets share the error of HSE06's gap. In our tests on three rock-salt chalcogenides of divalent europium, HSE06's gap was 1 to 1.5 eV narrower than the measured one, and we have no test on its other compounds.", "The remaining notes are on the crystal's structure and ground state.", "r²SCAN can make the volume of a compound of divalent Eu 5% too small.", "r²SCAN puts europium's filled 4f states too high, so the real gap may be much wider than r²SCAN's.", "r²SCAN can choose the wrong magnetic order, or give one to a crystal that really has none."], "caution": "Some of these results are doubtful; see the notes after them.", "values": {"refractive_index_at_long_wavelengths": 1.57, "electronic_permittivity": 2.47, "refractive_index_at_589_nm": 1.6, "refractive_index_at_589_nm_by_polarisation": {"across c": 1.61, "along c": 1.59}, "birefringence_at_long_wavelengths": 0.009, "birefringence_at_589_nm": 0.018, "abbe_number": 17, "onset_of_direct_absorption_at_1_per_μm_eV": 3.24, "onset_above_band_gap_eV": 0.02, "onset_of_direct_absorption_at_10_per_μm_eV": 3.29, "direct_absorption_at_589_nm_per_μm": 0, "efficiency_of_an_ideal_solar_cell_0.5_μm_thick_by_direct_absorption_percent": 1.9}, "structure": {"cell": {"a": 6.177, "c": 3.846}, "sites": [["Na", "1a", 0, 0, 0], ["La", "1b", "1/3", "2/3", 0.2826], ["Eu", "1c", "2/3", "1/3", 0.7649], ["F", "3d", 0.094, 0.3908, 0.7809], ["F", "3d", 0.3766, 0.2996, 0.2666]], "relaxed_in": "r²SCAN", "starting_structure": "a guess, made by putting other elements into another crystal's structure, and relaxing or resizing it with learned potentials"}, "ground_state": {"method": "r²SCAN", "program": "dft", "energy_above_hull_meV_per_atom": 0, "magnetic_order": "ferromagnetic", "kind_of_order_is_decided_in_this_method": false}, "notes_on_the_results": {"notes": ["Every transition is moved up by 2.58 eV, which makes the least direct gap 3.23 eV, as in HSE06. That is also its band gap, to within 0.02 eV.", "The transition across r²SCAN's least direct gap, at A, is forbidden or nearly so: its Kane energy 2|p|²/m is under 0.01 eV. No transition at that point up to 3.0 eV higher has a mean Kane energy of 1 eV. But absorption is strong just above that gap, so the transition across the least direct gap doesn't describe the edge.", "The polarisations' onsets lie close together: their spread, from where one reaches 1 per μm to where all do, is 0.03 eV.", "Up to 10 eV, the mean ε₂, smoothed by 0.1 eV, has peaks of 1.9 at 3.5 eV, 0.34 at 5.4 eV, 0.62 at 6.2 eV and 0.59 at 7.6 eV.", "The shift exceeds the gap that it corrects, so the strength of the absorption near the edge is uncertain. Where that absorption is strong, the index is uncertain too, even at long wavelengths. In a magnet one shift for all transitions is crude, and those within an ion's own shell, which colour many such crystals, are missing. r²SCAN misplaces the f levels of La and Eu, so the transitions from or to them are unreliable.", "The remaining notes are on the crystal's structure and ground state.", "The magnetic order is undecided, since the lowest states are too close to rank with confidence."]}, "run_times": {"this_property": ["HSE06 single point with band energies (9 atoms, 72 k-points, bands at 4 k-points, spin-polarised): 50 s on 16 vCPUs (Intel Xeon).", "r²SCAN single point with independent-particle optics (9 atoms, 384 k-points, 95 bands, k·p interpolation between the k-points, spin-polarised): 31 s on 16 vCPUs (AMD EPYC).", "r²SCAN single point with independent-particle optics (9 atoms, 384 k-points, 1 k-point for the optics, 37 empty bands, spin-polarised): 81 s on 16 vCPUs (Intel Xeon).", "Together these used 43 vCPU-minutes."]}}